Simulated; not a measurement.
{"formula": "SnSbF5", "space_group": "Cc", "property": "effective masses", "method": {"name": "r²SCAN without spin–orbit coupling or phonons, as the bare bands' conductivity masses, averaged over each edge's carriers at 300 K", "program": "The DFT code and BoltzTraP2 26.3.1", "known_error": "In our tests against HSE06 with spin–orbit coupling, r²SCAN's mean masses were 8% off for the electrons of 12 semiconductors and 13% off for the holes of nine, which were mostly too light."}, "notes": ["A carrier's mass is the harmonic mean over directions.", "The distance to the next band is the least at one k-point, among the states within 0.1 eV of the edge.", "Spin–orbit coupling on its heavy atoms can change the masses markedly.", "Values are capped at 50 mₑ. A heavier mass is only rough, and the interpolation's noise can make it far too light.", "Coordinates of k are in the reciprocal axes of the conventional cell.", "The remaining notes are on the crystal's structure and ground state.", "The gap of a halide in r²SCAN is typically 25 to 35% too narrow, by our tests."], "caution": "Some of these results are doubtful; see the notes after them.", "values": {"electron_mass_mₑ": 1.4, "electron_masses_by_direction_mₑ": {"along c": 0.8, "along b": 1.1, "normal to the bc plane": "over 50"}, "electron_density_of_states_mass_mₑ": 4.7, "effective_density_of_conduction_states_at_300_K_per_cm3": 2.5e+20, "conduction_bottom_at": "zone-boundary point k = (0.5, 0.5, 0)", "distance_to_the_next_conduction_band_eV": 0.24, "hole_mass_mₑ": 2.2, "hole_masses_by_direction_mₑ": {"along b": 1.6, "at 9° from [101]": 1.7, "at 19° from [10−1]": 6.7}, "hole_density_of_states_mass_mₑ": 2.6, "effective_density_of_valence_states_at_300_K_per_cm3": 1.1e+20, "valence_top_at": "Γ", "distance_to_the_next_valence_band_eV": 0.37}, "structure": {"cell": {"a": 7.699, "b": 6.917, "c": 9.104, "beta": 101.02}, "sites": [["Sn", "4a", 0, 0.0091, 0], ["Sb", "4a", -0.0103, 0.5242, 0.7882], ["F", "4a", 0.0809, 0.2272, 0.8633], ["F", "4a", -0.0393, 0.2125, 0.1642], ["F", "4a", 0.1152, 0.4486, 0.6352], ["F", "4a", 0.2395, 0.6439, 0.8765], ["F", "4a", 0.2755, 0.0657, 0.1148]], "relaxed_in": "r²SCAN", "starting_structure": "a calculated one from the Alexandria database"}, "ground_state": {"method": "r²SCAN", "program": "dft", "energy_above_hull_meV_per_atom": 33, "magnetic_order": "none"}, "notes_on_the_results": {"notes": ["Electrons, whose edge lies at the zone-boundary point k = (0.5, 0.5, 0): 0.80 mₑ along c, 1.11 along b and 59 normal to the bc plane, with a harmonic mean of 1.38. Their density-of-states mass, with all bands and valleys, is 4.67 mₑ. At the edge's own wavevector, the next band lies 0.98 eV higher. Among the states within 0.1 eV of the edge, that vertical distance falls to about 0.24 eV.", "HSE06 puts the conduction bottom at zone-boundary point k = (1, 0, 0), so the electrons' masses may differ from these.", "The remaining notes are on the crystal's structure and ground state.", "The crystal's relaxation moved far from the starting structure.", "The crystal lies 33 meV per atom above another structure of this formula, one built by analogy with a form of BaSbF₅, in space group Pbcm."]}, "run_times": {"this_property": ["r²SCAN single point with band energies, 5 runs (14 atoms, 48 k-points): from 10 s (bands at 73 k-points) to 34 s (bands at 320 k-points) on 16 vCPUs (AMD EPYC), summing to 1.9 min.", "BoltzTraP2, band interpolation and Boltzmann transport (14 atoms, 4 bands, 596 irreducible k-points): 5 s on 4 vCPUs (AMD EPYC).", "Together these used 30 vCPU-minutes."]}}